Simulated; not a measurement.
{"series": "added HF, on a rearranged form of amorphous Si₃N₄ with F and NH", "what_changes": "the coverage", "about": "These values are gathered from the members' own records, and the series may have further members that aren't given here. A pair of members is compared in the methods that have both. The methods disagree on it if two put it in opposite orders, each by more than any stated margin, and it's otherwise too close to tell if one is within that margin. Signs are counted likewise. A percentage is null where the mean size is within the margin. Agreement between methods doesn't show that they're right.", "quantities": [{"quantity": "the mean energy of HF(g) → HF(surface, split or whole), in eV", "methods_and_checks": ["r²SCAN+rVV10, on the lowest structures that a search on learned potentials and DFT's relaxations found. A mean or a change counts from the starting surface. RPBE, rev-vdW-DF2 and HSE06 are single points on the r²SCAN+rVV10 structures and lattice, and of those only rev-vdW-DF2 has dispersion. The cell keeps the untreated lattice, so a modified layer can be strained. Energies have no zero-point, thermal or spin–orbit terms, and none is a barrier. These values haven't been checked against measurements. The starting surface is a rearranged form, which a search with nothing added found below the surface as it was first made."], "members": [{"member": "0.9 per nm²", "note": "Back bonds broken in the cell: 1. Added atoms that lie beneath a neighbour, other than H on N, O or a halogen: 0. Atoms other than H, N, O, S and halogens that lie over 1.2 Å from the starting places that they best match: 1 Si (up to 1.2 Å). Still whole: 0 of the 1 HF.", "r²SCAN+rVV10": -3.3, "RPBE": -2.63, "rev-vdW-DF2": -2.97, "HSE06": -3.06}, {"member": "1.7 per nm²", "note": "Back bonds broken in the cell: 3 (1 of them to the starting surface's bridging OH, NHₓ or F). Added atoms that lie beneath a neighbour, other than H on N, O or a halogen: 0. Atoms other than H, N, O, S and halogens that lie over 1.2 Å from the starting places that they best match: 2 Si (up to 2.2 Å). Still whole: 0 of the 2 HF. New bonds among the surface's own atoms: 1 Si–N.", "r²SCAN+rVV10": -2.79, "RPBE": -2.18, "rev-vdW-DF2": -2.52, "HSE06": -2.54}, {"member": "3.4 per nm²", "note": "Back bonds broken in the cell: 5 (1 of them to the starting surface's bridging OH, NHₓ or F). Added atoms that lie beneath a neighbour, other than H on N, O or a halogen: 0. Atoms other than H, N, O, S and halogens that lie over 1.2 Å from the starting places that they best match: 2 Si (up to 2.2 Å). Still whole: 0 of the 4 HF. New bonds among the surface's own atoms: 1 Si–N.", "r²SCAN+rVV10": -2.15, "RPBE": -1.61, "rev-vdW-DF2": -1.92, "HSE06": -1.92}, {"member": "5.2 per nm²", "note": "Back bonds broken in the cell: 8 (3 of them to the starting surface's bridging OH, NHₓ or F). Added atoms that lie beneath a neighbour, other than H on N, O or a halogen: 0. Atoms other than H, N, O, S and halogens that lie over 1.2 Å from the starting places that they best match: 3 Si (up to 4.7 Å). Still whole: 0 of the 6 HF. New bonds among the surface's own atoms: 2 Si–N.", "r²SCAN+rVV10": -1.93, "RPBE": -1.45, "rev-vdW-DF2": -1.72, "HSE06": -1.69}, {"member": "6.9 per nm²", "note": "Back bonds broken in the cell: 8 (3 of them to the starting surface's bridging OH, NHₓ or F). Added atoms that lie beneath a neighbour, other than H on N, O or a halogen: 1. Atoms other than H, N, O, S and halogens that lie over 1.2 Å from the starting places that they best match: 2 Si (up to 4.6 Å). Still whole: 0 of the 8 HF. New bonds among the surface's own atoms: 1 Si–N. Formed, and still on the surface: 2 NH₃ (1 bonded to an atom of the surface).", "r²SCAN+rVV10": -1.79, "RPBE": -1.33, "rev-vdW-DF2": -1.6, "HSE06": -1.56}], "agreement": {"margin": 0.03, "all methods": {"on_each_member's_sign": {"agree": 5, "disagree": 0}, "on_each_pair's_order": {"agree": 10, "disagree": 0}}, "RPBE against r²SCAN+rVV10": {"on_each_member's_sign": {"agree": 5, "disagree": 0}, "on_each_pair's_order": {"agree": 10, "disagree": 0}, "mean_difference": 0.552, "mean_absolute_difference_as_percent_of_the_mean_size": 23.1, "mean_absolute_difference_in_changes_between_members_as_percent_of_their_mean_size": 14.2}, "rev-vdW-DF2 against r²SCAN+rVV10": {"on_each_member's_sign": {"agree": 5, "disagree": 0}, "on_each_pair's_order": {"agree": 10, "disagree": 0}, "mean_difference": 0.246, "mean_absolute_difference_as_percent_of_the_mean_size": 10.3, "mean_absolute_difference_in_changes_between_members_as_percent_of_their_mean_size": 8.8}, "HSE06 against r²SCAN+rVV10": {"on_each_member's_sign": {"agree": 5, "disagree": 0}, "on_each_pair's_order": {"agree": 10, "disagree": 0}, "mean_difference": 0.238, "mean_absolute_difference_as_percent_of_the_mean_size": 9.9, "mean_absolute_difference_in_changes_between_members_as_percent_of_their_mean_size": 1.3}}}, {"quantity": "the rise of the vacuum level over the slab's inside, in eV", "methods_and_checks": ["r²SCAN+rVV10, on the lowest structures that a search on learned potentials and DFT's relaxations found. A mean or a change counts from the starting surface. RPBE, rev-vdW-DF2 and HSE06 are single points on the r²SCAN+rVV10 structures and lattice, and of those only rev-vdW-DF2 has dispersion. The cell keeps the untreated lattice, so a modified layer can be strained. Energies have no zero-point, thermal or spin–orbit terms, and none is a barrier. These values haven't been checked against measurements. The starting surface is a rearranged form, which a search with nothing added found below the surface as it was first made. A rebuilt layer's shift of levels depends on the structure that its search ended in, which all the methods share. In 76 such layers a second search moved it by a mean 22% (0.24 eV) in r²SCAN+rVV10, and by up to 2 eV, with a change of sign. It moved 78 plain overlayers' shifts by a mean 4%, and seven of those by 0.05 to 0.5 eV."], "members": [{"member": "0.9 per nm²", "r²SCAN+rVV10": -0.16, "RPBE": -0.15, "rev-vdW-DF2": -0.15, "HSE06": -0.16}, {"member": "1.7 per nm²", "r²SCAN+rVV10": 0.07, "RPBE": 0.07, "rev-vdW-DF2": 0.06, "HSE06": 0.08}, {"member": "3.4 per nm²", "r²SCAN+rVV10": -0.25, "RPBE": -0.24, "rev-vdW-DF2": -0.27, "HSE06": -0.24}, {"member": "5.2 per nm²", "r²SCAN+rVV10": 0.02, "RPBE": 0.03, "rev-vdW-DF2": 0.01, "HSE06": 0.04}, {"member": "6.9 per nm²", "r²SCAN+rVV10": -0.69, "RPBE": -0.67, "rev-vdW-DF2": -0.69, "HSE06": -0.68}], "agreement": {"margin": 0.03, "all methods": {"on_each_member's_sign": {"agree": 4, "disagree": 0, "too_close_to_tell": 1}, "on_each_pair's_order": {"agree": 10, "disagree": 0}}, "RPBE against r²SCAN+rVV10": {"on_each_member's_sign": {"agree": 4, "disagree": 0, "too_close_to_tell": 1}, "on_each_pair's_order": {"agree": 10, "disagree": 0}, "mean_difference": 0.01, "mean_absolute_difference_as_percent_of_the_mean_size": 4.2, "mean_absolute_difference_in_changes_between_members_as_percent_of_their_mean_size": 2.2}, "rev-vdW-DF2 against r²SCAN+rVV10": {"on_each_member's_sign": {"agree": 4, "disagree": 0, "too_close_to_tell": 1}, "on_each_pair's_order": {"agree": 10, "disagree": 0}, "mean_difference": -0.006, "mean_absolute_difference_as_percent_of_the_mean_size": 4.2, "mean_absolute_difference_in_changes_between_members_as_percent_of_their_mean_size": 3.9}, "HSE06 against r²SCAN+rVV10": {"on_each_member's_sign": {"agree": 4, "disagree": 0, "too_close_to_tell": 1}, "on_each_pair's_order": {"agree": 10, "disagree": 0}, "mean_difference": 0.01, "mean_absolute_difference_as_percent_of_the_mean_size": 4.2, "mean_absolute_difference_in_changes_between_members_as_percent_of_their_mean_size": 2.2}}}, {"quantity": "the energy to take off SiF₄(g), in eV", "methods_and_checks": ["r²SCAN+rVV10. Each value is one local removal from the lowest structure that a search found, with ligands from within 5 Å. What stays behind was only relaxed, so a value is an upper bound, and can jump by several eV between members with the atom that was within reach and how well its hole heals. All the methods share those structures, so their agreement doesn't make such a jump a trend in etching. None has been checked against a measurement. RPBE, rev-vdW-DF2 and HSE06 are single points on the r²SCAN+rVV10 structures and lattice, and of those only rev-vdW-DF2 has dispersion. The cell keeps the untreated lattice, so a modified layer can be strained. Energies have no zero-point, thermal or spin–orbit terms, and none is a barrier."], "members": [{"member": "0.9 per nm²", "note": "Bonds cut: 3 Si–N and 3 Si–F. It had 1 of its 4 ligands, and took 3 from other atoms.", "r²SCAN+rVV10": 7.19, "RPBE": 5.39, "rev-vdW-DF2": 6.56, "HSE06": 6.62}, {"member": "1.7 per nm²", "note": "Bonds cut: 3 Si–N and 3 Si–F. It had 1 of its 4 ligands, and took 3 from other atoms.", "r²SCAN+rVV10": 5.97, "RPBE": 4.47, "rev-vdW-DF2": 5.48, "HSE06": 5.42}, {"member": "3.4 per nm²", "note": "Bonds cut: 2 Si–N and 2 Si–F. It had 2 of its 4 ligands, and took 2 from other atoms.", "r²SCAN+rVV10": 3.63, "RPBE": 2.25, "rev-vdW-DF2": 3.16, "HSE06": 3.1}, {"member": "5.2 per nm²", "note": "Bonds cut: 2 Si–F and 2 Si–N. It had 2 of its 4 ligands, and took 2 from other atoms.", "r²SCAN+rVV10": 2.11, "RPBE": 1.02, "rev-vdW-DF2": 1.85, "HSE06": 1.46}, {"member": "6.9 per nm²", "note": "Bonds cut: 1 Si–F and 2 Si–N. It had 3 of its 4 ligands, and took 1 from other atoms.", "r²SCAN+rVV10": 2.08, "RPBE": 0.78, "rev-vdW-DF2": 1.79, "HSE06": 1.35}], "agreement": {"margin": 0.03, "all methods": {"on_each_member's_sign": {"agree": 5, "disagree": 0}, "on_each_pair's_order": {"agree": 9, "disagree": 0, "too_close_to_tell": 1}}, "RPBE against r²SCAN+rVV10": {"on_each_member's_sign": {"agree": 5, "disagree": 0}, "on_each_pair's_order": {"agree": 9, "disagree": 0, "too_close_to_tell": 1}, "mean_difference": -1.41, "mean_absolute_difference_as_percent_of_the_mean_size": 33.7, "mean_absolute_difference_in_changes_between_members_as_percent_of_their_mean_size": 11.5}, "rev-vdW-DF2 against r²SCAN+rVV10": {"on_each_member's_sign": {"agree": 5, "disagree": 0}, "on_each_pair's_order": {"agree": 9, "disagree": 0, "too_close_to_tell": 1}, "mean_difference": -0.428, "mean_absolute_difference_as_percent_of_the_mean_size": 10.2, "mean_absolute_difference_in_changes_between_members_as_percent_of_their_mean_size": 6.7}, "HSE06 against r²SCAN+rVV10": {"on_each_member's_sign": {"agree": 5, "disagree": 0}, "on_each_pair's_order": {"agree": 9, "disagree": 0, "too_close_to_tell": 1}, "mean_difference": -0.606, "mean_absolute_difference_as_percent_of_the_mean_size": 14.4, "mean_absolute_difference_in_changes_between_members_as_percent_of_their_mean_size": 3.6}}}, {"quantity": "the energy to take off NH₃(g), in eV", "methods_and_checks": ["r²SCAN+rVV10. Each value is one local removal from the lowest structure that a search found, with ligands from within 5 Å. What stays behind was only relaxed, so a value is an upper bound, and can jump by several eV between members with the atom that was within reach and how well its hole heals. All the methods share those structures, so their agreement doesn't make such a jump a trend in etching. None has been checked against a measurement. RPBE, rev-vdW-DF2 and HSE06 are single points on the r²SCAN+rVV10 structures and lattice, and of those only rev-vdW-DF2 has dispersion. The cell keeps the untreated lattice, so a modified layer can be strained. Energies have no zero-point, thermal or spin–orbit terms, and none is a barrier."], "members": [{"member": "0.9 per nm²", "note": "Bonds cut: 2 Si–N and 2 N–H. It had 1 of its 3 ligands, and took 2 from other atoms.", "r²SCAN+rVV10": 4.2, "RPBE": 2.87, "rev-vdW-DF2": 3.78, "HSE06": 3.92}, {"member": "1.7 per nm²", "note": "Bonds cut: 1 Si–N and 1 N–H. It had 2 of its 3 ligands, and took 1 from other atoms. With the rest in its lowest known form it would be 2.30 eV in r²SCAN+rVV10.", "r²SCAN+rVV10": 3.27, "RPBE": 2.29, "rev-vdW-DF2": 2.83, "HSE06": 3.09}, {"member": "3.4 per nm²", "note": "Bonds cut: 1 Si–N and 1 N–H. It had 2 of its 3 ligands, and took 1 from other atoms.", "r²SCAN+rVV10": 0.76, "RPBE": 0.34, "rev-vdW-DF2": 0.66, "HSE06": 0.61}, {"member": "5.2 per nm²", "note": "Bonds cut: 1 Si–N and 1 N–H. It had 2 of its 3 ligands, and took 1 from other atoms. With the rest in its lowest known form it would be 0.90 eV in r²SCAN+rVV10.", "r²SCAN+rVV10": 2.53, "RPBE": 1.82, "rev-vdW-DF2": 2.3, "HSE06": 2.27}, {"member": "6.9 per nm²", "note": "Bonds cut: none. It had 3 of its 3 ligands already.", "r²SCAN+rVV10": 0.75, "RPBE": 0.27, "rev-vdW-DF2": 0.7, "HSE06": 0.51}], "agreement": {"margin": 0.03, "all methods": {"on_each_member's_sign": {"agree": 5, "disagree": 0}, "on_each_pair's_order": {"agree": 9, "disagree": 1}}, "RPBE against r²SCAN+rVV10": {"on_each_member's_sign": {"agree": 5, "disagree": 0}, "on_each_pair's_order": {"agree": 9, "disagree": 0, "too_close_to_tell": 1}, "mean_difference": -0.784, "mean_absolute_difference_as_percent_of_the_mean_size": 34.1, "mean_absolute_difference_in_changes_between_members_as_percent_of_their_mean_size": 24.7}, "rev-vdW-DF2 against r²SCAN+rVV10": {"on_each_member's_sign": {"agree": 5, "disagree": 0}, "on_each_pair's_order": {"agree": 9, "disagree": 0, "too_close_to_tell": 1}, "mean_difference": -0.248, "mean_absolute_difference_as_percent_of_the_mean_size": 10.8, "mean_absolute_difference_in_changes_between_members_as_percent_of_their_mean_size": 11.7}, "HSE06 against r²SCAN+rVV10": {"on_each_member's_sign": {"agree": 5, "disagree": 0}, "on_each_pair's_order": {"agree": 9, "disagree": 0, "too_close_to_tell": 1}, "mean_difference": -0.222, "mean_absolute_difference_as_percent_of_the_mean_size": 9.6, "mean_absolute_difference_in_changes_between_members_as_percent_of_their_mean_size": 3.6}}}]}